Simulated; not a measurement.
{"formula": "Au3InSn", "space_group": "P2_1/m", "property": "band gap", "method": {"name": "HSE06, without phonons or spin–orbit coupling", "program": "dft", "known_error": "In our tests HSE06 closed several narrow gaps, of up to 0.3 eV, and an optical one of 0.75 eV. A zero can also be false where the real crystal has a lower symmetry."}, "structure": {"cell": {"a": 5.488, "b": 7.106, "c": 5.687, "beta": 105.86}, "sites": [["Au", "2e", 0.0222, 0.25, 0.2917], ["Au", "4f", 0.3066, 0.5508, 0.122], ["In", "2e", 0.5706, 0.25, 0.4144], ["Sn", "2e", 0.1648, 0.25, 0.7909]], "relaxed_in": "r²SCAN", "starting_structure": "a calculated one from the Alexandria database"}, "values": {"band_gap_eV": 0.0, "band_gap_with_spin_orbit_eV": null}, "ground_state": {"method": "r²SCAN", "program": "dft", "energy_above_hull_meV_per_atom": 65, "band_gap_eV": 0.0, "band_gap_with_spin_orbit_eV": 0.0, "magnetic_order": "none"}, "notes_on_the_results": {"notes": ["HSE06 with spin–orbit coupling wasn't run, since so plain a metal would have no gap with it either.", "The remaining notes are on the crystal's structure and ground state.", "Another structure of this formula, one from Alexandria in space group Pmmn, lies 37 meV per atom below the crystal."]}, "run_times": {"this_property": ["HSE06 single point with band energies (10 atoms, 72 k-points, bands at 10 k-points): 61 s on 16 vCPUs (Intel Xeon)."]}}